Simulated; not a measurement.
{"series": "The antiphase boundary on (1 1 2), with a shift of 1/2[1 1 -1] in B2 crystals", "what_changes": "the crystal", "about": "These values are gathered from the members' own records, and the series may have further members that aren't given here. A pair of members is compared in the methods that have both. The methods disagree on it if two put it in opposite orders, each by more than any stated margin, and it's otherwise too close to tell if one is within that margin. Signs are counted likewise. A percentage is null where the mean size is within the margin. Agreement between methods doesn't show that they're right.", "quantities": [{"quantity": "the fault's energy, in mJ/m²", "methods_and_checks": [{"for": ["FeAl", "CoAl", "NiAl", "CuBe", "CuZn", "CuPd", "RuAl", "RuSi", "RuTi", "RuGa", "IrAl"], "about": "r²SCAN relaxed a member in the DFT code, with plane waves and PAW, and any other functional is a single point on that structure, scaled to its own volume but for HSE06 and TASK. This method missed its check against measurements. On 15 faults in eight ordered metals the median error was 41% (57 mJ/m²), 13 were too high, seven of them twofold or more, and only 52 of 75 pairs were in the right order."}, {"for": ["CoFe"], "about": "This method missed its check against measurements. On 15 faults in eight ordered metals the median error was 41% (57 mJ/m²), 13 were too high, seven of them twofold or more, and only 52 of 75 pairs were in the right order."}], "members": [{"member": "FeAl", "r2SCAN": 412.0, "PBEsol": 532.0, "RPBE": 490.0, "LDA": 581.0}, {"member": "CoAl", "r2SCAN": 1530.0, "PBEsol": 1343.0, "RPBE": 1212.0, "LDA": 1415.0}, {"member": "CoFe"}, {"member": "NiAl", "r2SCAN": 826.0, "PBEsol": 799.0, "RPBE": 710.0, "LDA": 846.0}, {"member": "CuBe", "r2SCAN": 339.0, "PBEsol": 369.0, "RPBE": 330.0, "LDA": 396.0}, {"member": "CuZn", "r2SCAN": 125.0, "PBEsol": 120.0, "RPBE": 101.0, "LDA": 127.0}, {"member": "CuPd", "r2SCAN": 203.0, "PBEsol": 200.0, "RPBE": 174.0, "LDA": 208.0}, {"member": "RuAl", "r2SCAN": 942.0, "PBEsol": 925.0, "RPBE": 863.0, "LDA": 970.0}, {"member": "RuSi", "r2SCAN": 942.0, "PBEsol": 1006.0, "RPBE": 856.0, "LDA": 1010.0}, {"member": "RuTi", "r2SCAN": 1468.0, "PBEsol": 1366.0, "RPBE": 1265.0, "LDA": 1393.0}, {"member": "RuGa", "r2SCAN": 615.0, "PBEsol": 597.0, "RPBE": 501.0, "LDA": 624.0}, {"member": "IrAl", "r2SCAN": 1131.0, "PBEsol": 1043.0, "RPBE": 920.0, "LDA": 1053.0}]}]}